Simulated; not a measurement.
{"formula": "CuZnIrO4", "space_group": "Imma", "property": "Bader charges", "method": {"name": "r²SCAN+U (U = 3 eV on Cu), with Bader's analysis of the density", "program": "our DFT code", "known_error": "In our tests on over 100 crystals, our DFT code's and VASP's mean charges of an element differed by 0.01 e in the median, and by about 0.3 e at most, in perchlorates, where our DFT code's match a calculation with all the electrons."}, "notes": ["Sites are numbered by element in the order of the structure's list, and are given only where an element's atoms differ by 0.05 e or more.", "A Bader charge is not an oxidation state: in a salt it's usually smaller, and in an alloy it also counts how the atoms share the space.", "Our own script averages the atoms' charges, and gives any maximum of the density on a bond between two like atoms of a non-metal or metalloid to those atoms.", "Electrons between the atoms, as in an electride, count as an atom's unless the density has a maximum there.", "The values leave out spin–orbit coupling.", "The remaining notes are on the crystal's structure and ground state.", "The ground state's band edges weren't searched for again with spin–orbit coupling, so its gap with that may be too wide. The ground state's two gaps alone don't show whether spin–orbit coupling has inverted the bands.", "The magnetic orders were compared without spin–orbit coupling, which is strong on Ir, and can change which is lowest.", "r²SCAN+U can choose the wrong magnetic order, or give one to a crystal that really has none."], "caution": "The crystal's structure or ground state is in some doubt; see the notes after the results.", "values": {"mean_charges_e": {"Cu": 1.19, "Zn": 1.34, "Ir": 1.76, "O": -1.07}, "charges_of_unlike_sites_e": {"O1": -1.11, "O2": -1.04}, "mean_basin_volumes_Å3": {"Cu": 9.3, "Zn": 10.9, "Ir": 12.1, "O": 11.3}}, "structure": {"cell": {"a": 5.703, "b": 6.11, "c": 8.917}, "sites": [["Cu", "4c", 0.25, 0.25, 0.25], ["Zn", "4e", 0, 0.25, 0.6589], ["Ir", "4a", 0, 0, 0], ["O", "8h", 0, 0.0292, 0.2258], ["O", "8i", 0.2234, 0.25, 0.9759]], "relaxed_in": "r²SCAN+U (U = 3 eV on Cu)", "starting_structure": "a calculated one from the Alexandria database"}, "ground_state": {"method": "r²SCAN+U", "program": "our DFT code", "energy_above_hull_meV_per_atom": 77, "magnetic_order": "antiferromagnetic", "kind_of_order_is_decided_in_this_method": false}, "notes_on_the_results": {"notes": ["The remaining notes are on the crystal's structure and ground state.", "The magnetic order is undecided, since the lowest states are too close to rank with confidence.", "The crystal comes out as a metal with its U, which suits insulators: a U favours moments, and an order of charges or orbitals that would open a gap can be missed."]}, "run_times": {"this_property": ["Our DFT code, r²SCAN+U single point with Bader charges (28 atoms, 288 k-points, spin-polarised): 2.0 min on 16 vCPUs (AMD EPYC)."]}}